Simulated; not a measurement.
{"material": "amorphous Mg₀.₉P₀.₁O₁.₁₅ on Si", "family": "amorphous insulators on silicon, germanium and other cubic channels", "design": {"channel": "Si", "host": "Mg", "guest": "P", "share": 0.1, "nitrogen": 0}, "what": "one periodic stack of amorphous Mg₀.₉P₀.₁O₁.₁₅ and Si(001), with two interfaces", "formula": "Mg59O90P6Si88", "method": "A stack is periodic, with two abrupt interfaces on Si(001), and has no native oxide, interlayer, hydrogen or fixed charge. The insulator has just enough extra anions to take the electrons of the faces' cut bonds. The insulator was melted and quenched between the faces by the learned potential PET-MAD, with every mass set to 25 u, under restraints that keep the channel whole, its back bonds free of anions, the anions apart and the film unpolarised. Then r²SCAN relaxed it for up to about eight steps at one k-point, with the channel's inner planes held, and lined up the two sides by the potentials at their atoms. The insulator's edges are medians over 6 cells of the glass alone, which PET-MAD quenched and r²SCAN relaxed. They are from PBE0 with 1/ε∞ of exact exchange, in one snapshot of PET-MAD's zero-point and 300 K vibrations. The channel's edges are HSE06's at r²SCAN's lattice, with the valence edge raised as spin–orbit coupling raises r²SCAN's. The code is our DFT code, but for the channel's lattice and spin–orbit shift and the glass's ε∞, which are VASP's.", "check_against_measurements": {"summary": "This method failed its check, against internal photoemission from one group on 12 channels and photoemission from seven groups on silicon. Between channels, a change in the insulator's conduction edge over the channel's valence edge was 0.68 eV off (root mean square), where 0.5 was allowed and predicting no change gives 0.70. A change of insulator was 0.69 eV off for electrons, against 0.64, and 0.87 for holes, against 0.92. Without silica, both were about twice as far off as predicting no change. Against internal photoemission, the conduction edges of insulators other than silica lay 0.5 eV too low on silicon, on average, and 0.5 eV too high on germanium. Barriers for holes were 0.7 eV too high on average, and Al₂O₃'s and HfO₂'s on silicon 0.9 to 2.3 eV too high. Nine of the alloy channels weren't compared, SiGe among them. The channel's gap, which the barrier for electrons subtracts, is unchecked, as are the density, the permittivity and the bonds.", "properties": {}}, "caveats": ["The potential feels no long-range field, and it sets where the ions near the interface end up, and so the interface's dipole. Melting eight pairs again in r²SCAN moved their mean barriers by up to 0.7 eV, and the standard errors leave that out.", "A stack has a gap if r²SCAN gives it over 0.3 eV at its one k-point. The others are averaged in, and the mean is unsound if they are the majority.", "By our own rule, a cell is partly crystallised if its cations' strongest Bragg peak is over half a perfect crystal's. Glassy ones have 0.15 to 0.4 of it, and some lie between.", "The hybrid's gaps of these glasses can miss those of real films by about 2 eV either way. Silica's is 9.9 eV against a measured 8.9 (Afanas'ev and Stesmans, 2000)."], "against_photoemission": "This very pair wasn't compared. In the check's MgO on Si, the insulator's conduction edge over the channel's valence edge is 0.80 eV below one group's measured value, and the barrier for holes is 0.31 eV above what follows from that group's gap of the insulator. This design may miss by another amount.", "this_stack": {"electron_barrier_ev": 2.322, "hole_barrier_ev": 2.839, "r2scan_gap_at_one_k_point_ev": 0.003}, "mean_of_all_stacks": {"electron_barrier_ev": 1.872, "hole_barrier_ev": 3.289, "percent_with_a_gap": 60.0}, "partly_crystallised": false, "strongest_bragg_peak_of_the_cations": 0.249, "mean_atom_of_the_channel_faces": {"bonds_to_insulator_anions": 1.875, "bonds_to_insulator_cations": 0.125, "bonds_along_the_face": 0.125, "share_with_under_four_bonds": 0.0}, "largest_force_left_ev_angstrom": 0.075, "quench_ps": 14.7, "structure_from_learned_potential": {"lattice_angstrom": [[10.88, 0.0, 0.0], [0.0, 10.88, 0.0], [0.0, 0.0, 31.569]], "sites_fractional": [["Si", 0.0306, 0.0259, 0.4312], ["Si", 0.2327, 0.243, 0.4346], ["Si", 0.0273, 0.5133, 0.4317], ["Si", 0.233, 0.7226, 0.4375], ["Si", 0.4975, 0.0205, 0.4273], ["Si", 0.7333, 0.2084, 0.4363], ["Si", 0.5235, 0.5147, 0.4342], ["Si", 0.7232, 0.7348, 0.4307], ["Si", 0.1287, 0.3762, 0.387], ["Si", 0.3689, 0.138, 0.3868], ["Si", 0.135, 0.8743, 0.3921], ["Si", 0.3756, 0.6208, 0.3914], ["Si", 0.6349, 0.3701, 0.3936], ["Si", 0.8783, 0.1201, 0.3886], ["Si", 0.6152, 0.875, 0.3879], ["Si", 0.877, 0.6262, 0.3918], ["Si", 0.9976, 0.2517, 0.3452], ["Si", 0.2511, 0.9999, 0.3455], ["Si", 0.0019, 0.7539, 0.3475], ["Si", 0.2539, 0.5006, 0.345], ["Si", 0.5041, 0.2568, 0.346], ["Si", 0.7493, 0.9975, 0.3454], ["Si", 0.4948, 0.7466, 0.3453], ["Si", 0.7529, 0.4989, 0.3474], ["Si", 0.125, 0.125, 0.3016], ["Si", 0.375, 0.375, 0.3016], ["Si", 0.125, 0.625, 0.3016], ["Si", 0.375, 0.875, 0.3016], ["Si", 0.625, 0.125, 0.3016], ["Si", 0.875, 0.375, 0.3016], ["Si", 0.625, 0.625, 0.3016], ["Si", 0.875, 0.875, 0.3016], ["Si", 0.0, 0.0, 0.2585], ["Si", 0.25, 0.25, 0.2585], ["Si", 0.0, 0.5, 0.2585], ["Si", 0.25, 0.75, 0.2585], ["Si", 0.5, 0.0, 0.2585], ["Si", 0.75, 0.25, 0.2585], ["Si", 0.5, 0.5, 0.2585], ["Si", 0.75, 0.75, 0.2585], ["Si", 0.125, 0.375, 0.2154], ["Si", 0.375, 0.125, 0.2154], ["Si", 0.125, 0.875, 0.2154], ["Si", 0.375, 0.625, 0.2154], ["Si", 0.625, 0.375, 0.2154], ["Si", 0.875, 0.125, 0.2154], ["Si", 0.625, 0.875, 0.2154], ["Si", 0.875, 0.625, 0.2154], ["Si", 0.0, 0.25, 0.1723], ["Si", 0.25, 0.0, 0.1723], ["Si", 0.0, 0.75, 0.1723], ["Si", 0.25, 0.5, 0.1723], ["Si", 0.5, 0.25, 0.1723], ["Si", 0.75, 0.0, 0.1723], ["Si", 0.5, 0.75, 0.1723], ["Si", 0.75, 0.5, 0.1723], ["Si", 0.125, 0.125, 0.1292], ["Si", 0.375, 0.375, 0.1292], ["Si", 0.125, 0.625, 0.1292], ["Si", 0.375, 0.875, 0.1292], ["Si", 0.625, 0.125, 0.1292], ["Si", 0.875, 0.375, 0.1292], ["Si", 0.625, 0.625, 0.1292], ["Si", 0.875, 0.875, 0.1292], ["Si", 0.0028, 0.002, 0.0862], ["Si", 0.2517, 0.2475, 0.0837], ["Si", 0.0045, 0.4992, 0.0852], ["Si", 0.2495, 0.7468, 0.0868], ["Si", 0.5015, 0.0037, 0.0865], ["Si", 0.7508, 0.2462, 0.0862], ["Si", 0.505, 0.4984, 0.0856], ["Si", 0.7528, 0.7428, 0.0863], ["Si", 0.1281, 0.3762, 0.0399], ["Si", 0.3852, 0.126, 0.0398], ["Si", 0.1283, 0.8745, 0.0445], ["Si", 0.3724, 0.6203, 0.0439], ["Si", 0.6351, 0.3748, 0.0423], ["Si", 0.8799, 0.1275, 0.0424], ["Si", 0.6319, 0.8785, 0.0467], ["Si", 0.8747, 0.6162, 0.0413], ["Si", 0.9659, 0.287, 0.9992], ["Si", 0.2767, 0.9733, 0.0006], ["Si", 0.9852, 0.7645, 0.0025], ["Si", 0.2784, 0.4771, 0.9952], ["Si", 0.4986, 0.2725, 0.9959], ["Si", 0.7776, 0.9758, 0.0013], ["Si", 0.4873, 0.7677, 0.0082], ["Si", 0.8012, 0.4442, 0.9976], ["O", 0.2722, 0.5229, 0.8486], ["Mg", 0.978, 0.3869, 0.7679], ["Mg", 0.7558, 0.2466, 0.7209], ["O", 0.6089, 0.9268, 0.5185], ["O", 0.4647, 0.0359, 0.889], ["O", 0.5464, 0.2448, 0.5399], ["Mg", 0.8157, 0.8808, 0.9115], ["Mg", 0.5986, 0.5923, 0.8411], ["O", 0.6392, 0.5892, 0.6196], ["O", 0.6556, 0.175, 0.8144], ["P", 0.3391, 0.1867, 0.6166], ["O", 0.7661, 0.8027, 0.4758], ["O", 0.7298, 0.9883, 0.8738], ["Mg", 0.4211, 0.8531, 0.5107], ["Mg", 0.1353, 0.641, 0.9166], ["Mg", 0.3939, 0.4007, 0.8197], ["Mg", 0.2846, 0.236, 0.756], ["Mg", 0.3165, 0.6295, 0.5342], ["Mg", 0.2803, 0.0514, 0.6984], ["O", 0.8349, 0.0358, 0.7944], ["O", 0.0108, 0.1953, 0.5414], ["O", 0.5736, 0.6835, 0.9758], ["O", 0.1431, 0.1195, 0.7309], ["O", 0.9514, 0.8441, 0.7463], ["Mg", 0.7147, 0.3075, 0.5362], ["Mg", 0.8564, 0.6394, 0.8689], ["O", 0.9916, 0.4408, 0.4751], ["Mg", 0.4776, 0.5287, 0.7445], ["Mg", 0.7859, 0.5784, 0.5869], ["O", 0.6723, 0.0958, 0.7413], ["O", 0.5194, 0.7011, 0.7341], ["O", 0.6073, 0.8869, 0.6099], ["O", 0.2452, 0.521, 0.9482], ["O", 0.3315, 0.903, 0.5684], ["Mg", 0.936, 0.8375, 0.5776], ["O", 0.2103, 0.5276, 0.6416], ["P", 0.709, 0.92, 0.6412], ["Mg", 0.3571, 0.9082, 0.9178], ["O", 0.8423, 0.9308, 0.6243], ["Mg", 0.1251, 0.1415, 0.9247], ["O", 0.3138, 0.2325, 0.815], ["Mg", 0.8579, 0.1252, 0.6409], ["Mg", 0.9376, 0.5134, 0.6816], ["O", 0.9976, 0.6766, 0.6592], ["Mg", 0.0932, 0.7219, 0.7632], ["Mg", 0.4075, 0.3521, 0.5224], ["O", 0.9348, 0.6638, 0.5662], ["O", 0.4574, 0.1099, 0.6144], ["Mg", 0.6042, 0.6677, 0.6798], ["O", 0.4758, 0.3527, 0.8756], ["O", 0.125, 0.1402, 0.4449], ["O", 0.0673, 0.4352, 0.5625], ["Mg", 0.0919, 0.5033, 0.8336], ["O", 0.2909, 0.7503, 0.4836], ["O", 0.6165, 0.9491, 0.7969], ["Mg", 0.6177, 0.1995, 0.6154], ["Mg", 0.6914, 0.4565, 0.6593], ["O", 0.05, 0.0697, 0.8703], ["Mg", 0.565, 0.9098, 0.8598], ["Mg", 0.0408, 0.5755, 0.6048], ["Mg", 0.4188, 0.9076, 0.6298], ["O", 0.3866, 0.3727, 0.9883], ["Mg", 0.8749, 0.7555, 0.6973], ["O", 0.2237, 0.8564, 0.6351], ["O", 0.2252, 0.6786, 0.718], ["Mg", 0.3954, 0.1894, 0.8702], ["Mg", 0.8986, 0.0905, 0.5125], ["O", 0.9669, 0.9788, 0.4727], ["O", 0.77, 0.2506, 0.8874], ["P", 0.5953, 0.6968, 0.9261], ["O", 0.5233, 0.8117, 0.9149], ["O", 0.2343, 0.7907, 0.8949], ["O", 0.2393, 0.2508, 0.8975], ["O", 0.7785, 0.2133, 0.486], ["O", 0.6112, 0.1151, 0.4445], ["O", 0.777, 0.2214, 0.5892], ["Mg", 0.9742, 0.0291, 0.7425], ["O", 0.0971, 0.9304, 0.5749], ["Mg", 0.2242, 0.4031, 0.5951], ["O", 0.8745, 0.46, 0.6264], ["O", 0.3641, 0.3129, 0.6375], ["O", 0.8826, 0.8703, 0.988], ["O", 0.3364, 0.4092, 0.74], ["O", 0.7814, 0.5894, 0.704], ["Mg", 0.6324, 0.3887, 0.9075], ["O", 0.0479, 0.7063, 0.9633], ["O", 0.1232, 0.6217, 0.4478], ["O", 0.8284, 0.9314, 0.5385], ["Mg", 0.693, 0.355, 0.8175], ["O", 0.479, 0.6983, 0.5366], ["O", 0.4055, 0.1721, 0.7156], ["O", 0.1909, 0.7154, 0.5735], ["O", 0.0522, 0.3971, 0.7098], ["O", 0.6268, 0.6276, 0.4496], ["O", 0.3856, 0.8664, 0.9871], ["O", 0.0183, 0.2024, 0.629], ["Mg", 0.8036, 0.5631, 0.7679], ["O", 0.5518, 0.5784, 0.9059], ["Mg", 0.0533, 0.2261, 0.6888], ["O", 0.1706, 0.7895, 0.8115], ["O", 0.5686, 0.2414, 0.953], ["Mg", 0.5562, 0.0983, 0.5063], ["Mg", 0.8625, 0.1109, 0.8599], ["Mg", 0.9379, 0.3153, 0.5901], ["Mg", 0.5867, 0.7758, 0.7827], ["Mg", 0.6089, 0.5853, 0.5141], ["O", 0.7118, 0.8274, 0.678], ["P", 0.7262, 0.8506, 0.5207], ["Mg", 0.0949, 0.3213, 0.5099], ["O", 0.6412, 0.2862, 0.6723], ["P", 0.6926, 0.0654, 0.7882], ["O", 0.7271, 0.01, 0.956], ["O", 0.9924, 0.5701, 0.7796], ["O", 0.7708, 0.4526, 0.9481], ["Mg", 0.5575, 0.7227, 0.5904], ["O", 0.9264, 0.8117, 0.8648], ["Mg", 0.5383, 0.0618, 0.7031], ["O", 0.7417, 0.7006, 0.8038], ["O", 0.0019, 0.5407, 0.8862], ["O", 0.896, 0.1464, 0.7027], ["P", 0.2105, 0.8499, 0.5863], ["Mg", 0.1508, 0.2148, 0.8435], ["Mg", 0.2087, 0.4922, 0.7074], ["O", 0.4905, 0.7456, 0.8327], ["O", 0.797, 0.3739, 0.7635], ["Mg", 0.0993, 0.8762, 0.8605], ["O", 0.0013, 0.2483, 0.9519], ["Mg", 0.8831, 0.3956, 0.8967], ["O", 0.5504, 0.4706, 0.7969], ["O", 0.2733, 0.2207, 0.5743], ["O", 0.2298, 0.0173, 0.955], ["O", 0.2634, 0.3034, 0.4812], ["Mg", 0.8604, 0.8403, 0.8062], ["O", 0.7325, 0.718, 0.9165], ["O", 0.7085, 0.7357, 0.5478], ["Mg", 0.4605, 0.3277, 0.6929], ["O", 0.7479, 0.4878, 0.8583], ["Mg", 0.3088, 0.7118, 0.8423], ["O", 0.244, 0.1078, 0.6399], ["Mg", 0.1115, 0.1177, 0.5851], ["Mg", 0.3155, 0.4168, 0.9007], ["Mg", 0.6457, 0.1138, 0.9119], ["O", 0.4315, 0.9963, 0.4728], ["Mg", 0.1729, 0.7, 0.6605], ["O", 0.3589, 0.4796, 0.5657], ["Mg", 0.3816, 0.7654, 0.7049], ["O", 0.4145, 0.9354, 0.6914], ["Mg", 0.936, 0.5312, 0.524], ["O", 0.0408, 0.3323, 0.8207], ["O", 0.7571, 0.483, 0.5339], ["Mg", 0.4123, 0.5401, 0.63], ["O", 0.4893, 0.4709, 0.4821], ["O", 0.4386, 0.7211, 0.642], ["O", 0.6767, 0.0512, 0.6563], ["O", 0.5137, 0.4979, 0.6832]]}, "structure_after_r2scan": {"lattice_angstrom": [[10.88, 0.0, 0.0], [0.0, 10.88, 0.0], [0.0, 0.0, 31.569]], "sites_fractional": [["Si", 0.0265, 0.0241, 0.4297], ["Si", 0.2281, 0.242, 0.4331], ["Si", 0.024, 0.5132, 0.4304], ["Si", 0.2322, 0.7218, 0.4348], ["Si", 0.495, 0.0205, 0.4263], ["Si", 0.7299, 0.2077, 0.4355], ["Si", 0.521, 0.5151, 0.4335], ["Si", 0.7205, 0.7339, 0.4298], ["Si", 0.1248, 0.3755, 0.3859], ["Si", 0.3675, 0.1389, 0.3859], ["Si", 0.1331, 0.8735, 0.3906], ["Si", 0.3752, 0.6195, 0.3897], ["Si", 0.6333, 0.3701, 0.393], ["Si", 0.8747, 0.1208, 0.3874], ["Si", 0.6132, 0.8745, 0.3876], ["Si", 0.8743, 0.6265, 0.3911], ["Si", 0.9963, 0.25, 0.3446], ["Si", 0.2502, 0.0, 0.3452], ["Si", 0.001, 0.7526, 0.3469], ["Si", 0.252, 0.4991, 0.3445], ["Si", 0.5038, 0.2562, 0.3456], ["Si", 0.7476, 0.9966, 0.3452], ["Si", 0.4946, 0.7461, 0.3448], ["Si", 0.7517, 0.4984, 0.3469], ["Si", 0.125, 0.125, 0.3016], ["Si", 0.375, 0.375, 0.3016], ["Si", 0.125, 0.625, 0.3016], ["Si", 0.375, 0.875, 0.3016], ["Si", 0.625, 0.125, 0.3016], ["Si", 0.875, 0.375, 0.3016], ["Si", 0.625, 0.625, 0.3016], ["Si", 0.875, 0.875, 0.3016], ["Si", 0.0, 0.0, 0.2585], ["Si", 0.25, 0.25, 0.2585], ["Si", 0.0, 0.5, 0.2585], ["Si", 0.25, 0.75, 0.2585], ["Si", 0.5, 0.0, 0.2585], ["Si", 0.75, 0.25, 0.2585], ["Si", 0.5, 0.5, 0.2585], ["Si", 0.75, 0.75, 0.2585], ["Si", 0.125, 0.375, 0.2154], ["Si", 0.375, 0.125, 0.2154], ["Si", 0.125, 0.875, 0.2154], ["Si", 0.375, 0.625, 0.2154], ["Si", 0.625, 0.375, 0.2154], ["Si", 0.875, 0.125, 0.2154], ["Si", 0.625, 0.875, 0.2154], ["Si", 0.875, 0.625, 0.2154], ["Si", 0.0, 0.25, 0.1723], ["Si", 0.25, 0.0, 0.1723], ["Si", 0.0, 0.75, 0.1723], ["Si", 0.25, 0.5, 0.1723], ["Si", 0.5, 0.25, 0.1723], ["Si", 0.75, 0.0, 0.1723], ["Si", 0.5, 0.75, 0.1723], ["Si", 0.75, 0.5, 0.1723], ["Si", 0.125, 0.125, 0.1292], ["Si", 0.375, 0.375, 0.1292], ["Si", 0.125, 0.625, 0.1292], ["Si", 0.375, 0.875, 0.1292], ["Si", 0.625, 0.125, 0.1292], ["Si", 0.875, 0.375, 0.1292], ["Si", 0.625, 0.625, 0.1292], ["Si", 0.875, 0.875, 0.1292], ["Si", 0.0004, 0.0032, 0.0859], ["Si", 0.2501, 0.2491, 0.0834], ["Si", 0.0031, 0.5005, 0.0848], ["Si", 0.2479, 0.7477, 0.0866], ["Si", 0.5002, 0.0045, 0.0862], ["Si", 0.749, 0.2475, 0.086], ["Si", 0.5031, 0.4994, 0.0852], ["Si", 0.751, 0.7443, 0.0858], ["Si", 0.1245, 0.376, 0.0392], ["Si", 0.3823, 0.1271, 0.0394], ["Si", 0.1253, 0.875, 0.0444], ["Si", 0.3694, 0.6206, 0.0435], ["Si", 0.6325, 0.3762, 0.0418], ["Si", 0.877, 0.1286, 0.0419], ["Si", 0.6293, 0.8794, 0.046], ["Si", 0.8707, 0.6158, 0.0408], ["Si", 0.961, 0.2879, 0.9986], ["Si", 0.2729, 0.9743, 0.0002], ["Si", 0.9801, 0.7671, 0.0019], ["Si", 0.2741, 0.4784, 0.9947], ["Si", 0.4939, 0.2746, 0.9952], ["Si", 0.7735, 0.9781, 0.0004], ["Si", 0.483, 0.7693, 0.0081], ["Si", 0.7981, 0.4443, 0.9969], ["O", 0.2606, 0.5252, 0.8474], ["Mg", 0.967, 0.388, 0.7675], ["Mg", 0.7449, 0.2471, 0.7204], ["O", 0.6049, 0.9233, 0.5143], ["O", 0.4548, 0.0384, 0.8881], ["O", 0.5389, 0.2468, 0.5349], ["Mg", 0.8063, 0.8854, 0.9101], ["Mg", 0.5884, 0.5946, 0.8398], ["O", 0.632, 0.59, 0.6185], ["O", 0.639, 0.1767, 0.8121], ["P", 0.3316, 0.187, 0.6137], ["O", 0.7669, 0.8004, 0.4742], ["O", 0.719, 0.9917, 0.8723], ["Mg", 0.4149, 0.8521, 0.5098], ["Mg", 0.1282, 0.6419, 0.916], ["Mg", 0.3831, 0.4029, 0.8186], ["Mg", 0.275, 0.2362, 0.7548], ["Mg", 0.3093, 0.6286, 0.5328], ["Mg", 0.2685, 0.054, 0.6961], ["O", 0.8235, 0.0406, 0.7934], ["O", 0.0054, 0.1936, 0.54], ["O", 0.5664, 0.6869, 0.9743], ["O", 0.1321, 0.1213, 0.729], ["O", 0.9384, 0.8463, 0.7454], ["Mg", 0.7069, 0.3059, 0.535], ["Mg", 0.8466, 0.6429, 0.8693], ["O", 0.9898, 0.444, 0.4743], ["Mg", 0.4653, 0.5308, 0.7434], ["Mg", 0.7787, 0.5756, 0.5869], ["O", 0.6624, 0.0948, 0.7396], ["O", 0.5062, 0.7031, 0.7326], ["O", 0.5994, 0.8886, 0.6071], ["O", 0.2388, 0.5225, 0.9477], ["O", 0.3225, 0.9048, 0.5661], ["Mg", 0.9285, 0.8348, 0.578], ["O", 0.1987, 0.5309, 0.6402], ["P", 0.6988, 0.9206, 0.6396], ["Mg", 0.3481, 0.909, 0.917], ["O", 0.8327, 0.9315, 0.6229], ["Mg", 0.117, 0.141, 0.9242], ["O", 0.3018, 0.2346, 0.8139], ["Mg", 0.8506, 0.1224, 0.6402], ["Mg", 0.9232, 0.5135, 0.6818], ["O", 0.9821, 0.6767, 0.6585], ["Mg", 0.0811, 0.7247, 0.7626], ["Mg", 0.3988, 0.3517, 0.5213], ["O", 0.9268, 0.6618, 0.5658], ["O", 0.4521, 0.1148, 0.6105], ["Mg", 0.5908, 0.6696, 0.6785], ["O", 0.4659, 0.3551, 0.8743], ["O", 0.1246, 0.1352, 0.4413], ["O", 0.0587, 0.4337, 0.5616], ["Mg", 0.0801, 0.5061, 0.8328], ["O", 0.2892, 0.7493, 0.4807], ["O", 0.6066, 0.9494, 0.7955], ["Mg", 0.6127, 0.1987, 0.6166], ["Mg", 0.6773, 0.459, 0.6598], ["O", 0.0395, 0.0709, 0.8693], ["Mg", 0.554, 0.9129, 0.8585], ["Mg", 0.0277, 0.5699, 0.6056], ["Mg", 0.4073, 0.9082, 0.6279], ["O", 0.3825, 0.3747, 0.9869], ["Mg", 0.8604, 0.7548, 0.6975], ["O", 0.2118, 0.852, 0.6322], ["O", 0.2126, 0.6807, 0.717], ["Mg", 0.3853, 0.1916, 0.8692], ["Mg", 0.8932, 0.0877, 0.5122], ["O", 0.9605, 0.979, 0.4709], ["O", 0.7581, 0.255, 0.8838], ["P", 0.5858, 0.7002, 0.9248], ["O", 0.5129, 0.8141, 0.9133], ["O", 0.224, 0.7922, 0.8939], ["O", 0.2292, 0.2524, 0.8967], ["O", 0.7775, 0.2143, 0.4844], ["O", 0.6084, 0.1148, 0.4431], ["O", 0.7685, 0.2186, 0.5875], ["Mg", 0.9614, 0.0313, 0.7416], ["O", 0.0877, 0.9295, 0.5721], ["Mg", 0.2154, 0.4029, 0.5948], ["O", 0.8689, 0.4578, 0.6255], ["O", 0.3497, 0.3121, 0.6361], ["O", 0.8788, 0.8731, 0.9873], ["O", 0.3248, 0.4101, 0.7388], ["O", 0.7665, 0.5882, 0.7033], ["Mg", 0.622, 0.3922, 0.9069], ["O", 0.041, 0.7091, 0.9622], ["O", 0.1226, 0.621, 0.4435], ["O", 0.823, 0.9282, 0.5373], ["Mg", 0.683, 0.3542, 0.818], ["O", 0.4716, 0.6973, 0.5356], ["O", 0.3941, 0.1728, 0.7137], ["O", 0.1835, 0.7165, 0.5686], ["O", 0.0403, 0.3985, 0.7088], ["O", 0.6237, 0.6268, 0.4481], ["O", 0.3809, 0.8674, 0.9866], ["O", 0.0108, 0.1993, 0.6279], ["Mg", 0.7901, 0.5623, 0.7679], ["O", 0.5427, 0.5812, 0.9047], ["Mg", 0.041, 0.2287, 0.688], ["O", 0.1615, 0.7938, 0.8099], ["O", 0.5622, 0.245, 0.9517], ["Mg", 0.548, 0.0953, 0.5059], ["Mg", 0.8532, 0.1134, 0.8585], ["Mg", 0.9295, 0.3127, 0.5895], ["Mg", 0.5736, 0.7772, 0.7813], ["Mg", 0.6018, 0.5838, 0.5145], ["O", 0.6997, 0.8266, 0.6757], ["P", 0.722, 0.8475, 0.519], ["Mg", 0.0902, 0.322, 0.5104], ["O", 0.6307, 0.2884, 0.6717], ["P", 0.6807, 0.0671, 0.787], ["O", 0.7231, 0.0134, 0.9549], ["O", 0.9818, 0.5712, 0.7779], ["O", 0.7648, 0.4521, 0.9473], ["Mg", 0.5493, 0.7225, 0.5897], ["O", 0.9151, 0.8148, 0.863], ["Mg", 0.526, 0.0603, 0.703], ["O", 0.7288, 0.703, 0.8016], ["O", 0.9927, 0.5443, 0.8853], ["O", 0.8848, 0.1483, 0.7013], ["P", 0.2013, 0.8489, 0.5834], ["Mg", 0.1397, 0.2173, 0.843], ["Mg", 0.1956, 0.4949, 0.7075], ["O", 0.4786, 0.7474, 0.8315], ["O", 0.7866, 0.3738, 0.763], ["Mg", 0.0886, 0.8781, 0.8593], ["O", 0.9929, 0.248, 0.9509], ["Mg", 0.8738, 0.398, 0.8944], ["O", 0.5399, 0.473, 0.7955], ["O", 0.2658, 0.222, 0.5714], ["O", 0.224, 0.0179, 0.9546], ["O", 0.2559, 0.3032, 0.4794], ["Mg", 0.8462, 0.8426, 0.8051], ["O", 0.7226, 0.7223, 0.9148], ["O", 0.7011, 0.7323, 0.5452], ["Mg", 0.4478, 0.3291, 0.6917], ["O", 0.7386, 0.4924, 0.8569], ["Mg", 0.2982, 0.7141, 0.8412], ["O", 0.2394, 0.1018, 0.6358], ["Mg", 0.1052, 0.1154, 0.5842], ["Mg", 0.3054, 0.4182, 0.8999], ["Mg", 0.6361, 0.1164, 0.9109], ["O", 0.425, 0.9959, 0.4709], ["Mg", 0.156, 0.7024, 0.6603], ["O", 0.3481, 0.4788, 0.5638], ["Mg", 0.3685, 0.7682, 0.7038], ["O", 0.402, 0.9368, 0.689], ["Mg", 0.9284, 0.5301, 0.524], ["O", 0.0276, 0.3347, 0.8208], ["O", 0.7501, 0.481, 0.533], ["Mg", 0.3961, 0.5444, 0.6298], ["O", 0.4822, 0.4719, 0.4806], ["O", 0.4302, 0.7234, 0.6402], ["O", 0.6665, 0.0511, 0.6551], ["O", 0.4991, 0.4996, 0.6815]]}, "definitions": "The barrier for holes is the channel's valence edge less the insulator's, and that for electrons is the insulator's conduction edge less the channel's. By our own rule, the glass's valence edge passes over one filled level for every 20 anions, which in oxides usually puts it 0.2 to 0.7 eV under the highest, and with nitrogen can put it further. Its conduction edge passes over up to as many empty levels that are spread over fewer than ten atoms.", "run_times": ["r²SCAN and HSE06 on the channel's crystal in our DFT code (8 atoms): 26 s on 16 vCPUs (Intel Xeon).", "melt, quench and vibrations of the glass with PET-MAD, 6 runs (129 atoms): 1,423 to 2,950 s each on 4 vCPUs (AMD EPYC, Intel Xeon).", "r²SCAN relaxation of the glass in our DFT code, 6 runs (129 atoms): 160 to 413 s each on 16 vCPUs (Intel Xeon).", "levels of the glass in our DFT code, once with HSE06 and twice with dielectric-dependent PBE0, 6 runs (129 atoms): 601 to 779 s each on 16 vCPUs (Intel Xeon).", "melt and quench of the insulator on the channel with PET-MAD, 10 runs (243 atoms): 564 to 1,978 s each on 16 vCPUs (AMD EPYC, Intel Xeon).", "r²SCAN relaxation of the stack in our DFT code, 10 runs (243 atoms): 98 to 463 s each on 16 vCPUs (AMD EPYC, Intel Xeon)."]}